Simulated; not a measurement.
{"formula": "AsSBr", "space_group": "P2_1/c", "property": "electric field gradients and quadrupole couplings", "method": {"name": "r²SCAN+rVV10", "program": "dft", "known_error": "In our tests on 74 crystals, 83 quadrupole couplings of various elements lay typically 10% from the measured ones, and within 25% four times in five, though small ones can be far off."}, "notes": ["The gradients are for atoms at rest. Vzz is the tensor's principal value of largest size. A coupling is the size of eQVzz/h, for the isotope's tabulated quadrupole moment Q (Stone, IAEA, INDC(NDS)-0833, 2021).", "The remaining notes are on the crystal's structure and ground state.", "The gap in r²SCAN+rVV10 is typically 20 to 30% too narrow, by our tests."], "caution": "The crystal's structure or ground state is in some doubt; see the notes after the results.", "values": {"sites": {"As": {"Vzz_1e21_V_per_m2": -18.1, "asymmetry": 0.58, "isotope": "75As", "quadrupole_coupling_size_MHz": 136, "highest_NQR_line_MHz": 71.6}, "S": {"Vzz_1e21_V_per_m2": -16.2, "asymmetry": 0.66, "isotope": "33S", "quadrupole_coupling_size_MHz": 27.2, "highest_NQR_line_MHz": 14.5}, "Br": {"Vzz_1e21_V_per_m2": 47.6, "asymmetry": 0.13, "Vzz_axis": "towards a neighbouring As", "isotope": "79Br", "quadrupole_coupling_size_MHz": 355, "highest_NQR_line_MHz": 178}}}, "structure": {"cell": {"a": 8.374, "b": 4.097, "c": 11.89, "beta": 130.19}, "sites": [["As", "4e", 0.2198, 0.3445, 0.3615], ["S", "4e", 0.0807, 0.539, 0.6808], ["Br", "4e", 0.3528, 0.4825, 0.079]], "relaxed_in": "r²SCAN+rVV10", "starting_structure": "a calculated one, made by putting other elements into a structure from the Materials Project or the Crystallography Open Database and relaxing it with the learned potential PET-OMat"}, "ground_state": {"method": "r²SCAN+rVV10", "program": "dft", "energy_above_hull_meV_per_atom": 0, "magnetic_order": "none"}, "notes_on_the_results": {"notes": ["Among the atoms of Br, Vzz lies along 2 different directions.", "By Löwdin's projections, Br's p orbital along the axis of Vzz holds 1.44 electrons, and the two across it 1.91 each on average. These counts move charge from anions to cations, so they compare only between sites with like neighbours, and to about 0.03 electron. In our tests such counts followed large changes of a gradient, but not always those of about 10%.", "The remaining notes are on the crystal's structure and ground state.", "The crystal's relaxation moved far from the starting structure."]}, "run_times": {"this_property": ["r²SCAN+rVV10 single point with electric field gradients (12 atoms, 120 k-points): 8 s on 16 vCPUs (Intel Xeon).", "r²SCAN+rVV10 single point (12 atoms, 120 k-points): 23 s on 16 vCPUs (Intel Xeon).", "Together these used 8.3 vCPU-minutes."]}}